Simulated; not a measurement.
{"material": "A free film of polar orthorhombic (Pca2₁) ZrO2 with (010) faces, 6 layers of cations thick, at its crystal's own lattice, with 1 × (HCl taken up) on each face of the cell", "series": ["A free film of polar orthorhombic (Pca2₁) ZrO2 with (010) faces, 6 layers of cations thick, at its crystal's own lattice, with both faces ended alike. What changes is the ending.", "A free film of a compound in the phase polar orthorhombic (Pca2₁) with (010) faces, 6 layers of cations thick, at its crystal's own lattice, with 1 × (HCl taken up) on each face of the cell. What changes is the compound.", "A free film of ZrO2 with faces that come from the fluorite cube's {100}, 6 layers of cations thick, at its crystal's own lattice, with 1 × (HCl taken up) on each face of the cell. What changes is the phase and its face.", "A free film of polar orthorhombic (Pca2₁) ZrO2 with (010) faces, 6 layers of cations thick, at its crystal's own lattice, with n × (HCl taken up) on each face of the cell. What changes is the number n."], "method": "Plane-wave PAW DFT in VASP 6.6.1, with static nuclei and a 600 eV cutoff, on a neutral periodic film of Zr12O24Cl2H2 with 14 Å of vacuum and a dipole correction. It was cut from the crystal's r²SCAN+rVV10 structure (indexed on a cell of 5.273, 5.062 and 5.085 Å at 90.0°, 90.0° and 90.0°), with a face of 5.085 × 5.273 Å at 90.0°. Energies are on a 2×2 k-mesh that is shifted off Γ. Levels are on a 2×2 one with Γ, which can miss a band's edge, and so are HSE06's energies, as differences from r²SCAN+rVV10's. One-shot HSE06 is HSE06's energy and levels on r²SCAN+rVV10's orbitals, without self-consistency. There is no vibrational energy, substrate or electrode. The learned potential PET-MAD, with an electrostatic term of ours, relaxed 423 arrangements of a face on 1 cut of the crystal, with the inside held, and then 48 whole films. It also relaxed 5 starts made from the forms that like films take at another thickness or strain, in a smaller cell or in a like compound. With steps from PET-MAD, r²SCAN+rVV10 relaxed 3 structures, and this is the lowest that keeps the phase. The others ended +0.04 and +0.06 eV from it. No larger cell was searched, and no other phase unless this film or a like one fell into it. Every atom was free, with no symmetry. The other functionals' values are single points on that structure and on its crystal's. By our own marks, a film keeps its phase if at most a twentieth of its middle layers' bonds break, as few are new, and as vectors they lie within 0.35 Å of the crystal's on average. A bond that moves by over 1.2 Å counts as broken.", "known_errors": ["We have no measured energy for this sort of ending.", "The crystals' ionisation energies in HSE06, one-shot or self-consistent, against 9 from photoemission on oxides and GaN: 7% off on average (our mark is 10%), and 3 are too large in size; the changes between them are 71% off (mark 50%), and 24 of 27 go the right way. This missed our marks.", "A search with twice the effort, from another seed, found a lower form, by over 0.02 J/m², in 3 of 34 films with an ending or moved ions that keep their phase. The largest gain was 0.09 J/m², or 8% of their mean surface energy.", "The records give the forms so found, but a film with no such start may have missed as much.", "With hydrogen on the faces, the levels depend on which of several nearly tied arrangements is lowest. In 33 of our first 94 watered films with several forms, those within 0.1 eV of each other differed by over 0.5 eV in the vacuum's step, and by up to 1.9 eV, or 30% of an ionisation energy.", "In PBEsol, Quantum ESPRESSO's energies for each area differ from VASP's by 1.1% on average, in 82 of our bare films.", "On average over the 319 of our bare ZrO2 films that had both, one-shot HSE06 differs from self-consistent HSE06 by 0.2% in the energy for each area, +0.05 eV (+0.6%) in the ionisation energy and +0.12 eV (+2.4%) in the gap."], "doubts": ["Some of these results are doubtful; see the notes after them."], "thickness_at_the_crystal's_density_nm": 1.52, "r²SCAN+rVV10_phase": "Of the 40 bonds that its middle has as cut, it has broken 0, and it has made 0 new. As vectors they lie 0.04 Å from the crystal's. The coordination there is 6.8. So it keeps its phase.", "energies": {"about": "The film's energy over that of its crystal and the gases, for the area of its two faces, so it's their mean. The cell takes up 2 HCl, as free molecules at 0 K.", "surface_energy_J_per_m2": {"r²SCAN+rVV10": 0.781, "r²SCAN": 0.671, "PBEsol": 0.572, "LDA": 0.55, "one-shot HSE06": 0.638, "HSE06": 0.634, "spread_as_percent_of_the_main_value": 30}, "the_compound's_usual_phase": "monoclinic (P2₁/c)", "the_film's_energy_over_that_phase's_crystal_and_the_gases_meV_per_cation": {"r²SCAN+rVV10": 252.7, "r²SCAN": 237.0, "PBEsol": 211.7, "LDA": 193.6, "one-shot HSE06": 240.3, "HSE06": 239.4}, "its_own_crystal's_part_of_that_meV_per_cation": {"r²SCAN+rVV10": 34.8, "r²SCAN": 50.0, "PBEsol": 52.3, "LDA": 40.1, "one-shot HSE06": 62.4, "HSE06": 62.7}, "coverage": "3.73 × (HCl taken up) per nm²", "energy_of_the_change_from_the_bare_film_eV": {"for": "each (HCl taken up)", "r²SCAN+rVV10": -2.195, "r²SCAN": -1.995, "PBEsol": -1.904, "LDA": -2.308, "one-shot HSE06": -1.858, "HSE06": -1.861, "methods_agree_on_the_sign": "yes"}}, "r²SCAN+rVV10_stress": {"about": "The film's stress beyond its crystal's, as the mean of its two faces. It's positive where a face would shrink, and x is along the cell's first axis.", "surface_stress_N_per_m": {"xx": -1.71, "yy": -0.29, "xy": 0.0}}, "r²SCAN+rVV10_polarisation": {"cations'_mean_shift_against_the_anions_along_x_y_and_the_normal_A": {"in_the_crystal": [-0.289, 0.0, 0.0], "in_the_film's_middle": [-0.301, -0.001, 0.0]}, "about_that_shift": "The film's is the crystal's, plus the mean change in each middle cation's offset from the centre of the 8 anions that are its nearest in the unstrained crystal.", "that_shift_in_the_middle_along_the_crystal's_as_percent_of_it": 104}, "levels_eV": {"the_top's_vacuum_over_the_bottom's": {"r²SCAN+rVV10": 0.0, "r²SCAN": 0.0, "PBEsol": 0.0, "LDA": 0.0, "HSE06": 0.0}, "about_the_edges": "Against the vacuum beside each face. The film's own edges are its last filled and first empty levels, wherever in the film they lie. The crystal's edges are those of the bulk, placed by the mean potential at the middle layers' cations, so they leave out surface states and confinement.", "the_film's_own_edges": {"r²SCAN+rVV10": {"top": {"ionisation_energy": 7.81, "electron_affinity": 3.94}, "bottom": {"ionisation_energy": 7.81, "electron_affinity": 3.93}, "gap": 3.87}, "one-shot HSE06": {"top": {"ionisation_energy": 8.5, "electron_affinity": 3.48}, "bottom": {"ionisation_energy": 8.5, "electron_affinity": 3.47}, "gap": 5.02}, "HSE06": {"top": {"ionisation_energy": 8.47, "electron_affinity": 3.57}, "bottom": {"ionisation_energy": 8.47, "electron_affinity": 3.57}, "gap": 4.9}}, "the_crystal's_edges": {"r²SCAN+rVV10": {"top": {"ionisation_energy": 8.28, "electron_affinity": 3.9}, "bottom": {"ionisation_energy": 8.28, "electron_affinity": 3.89}, "gap": 4.38}, "one-shot HSE06": {"top": {"ionisation_energy": 9.03, "electron_affinity": 3.41}, "bottom": {"ionisation_energy": 9.02, "electron_affinity": 3.41}, "gap": 5.61}, "HSE06": {"top": {"ionisation_energy": 9.05, "electron_affinity": 3.54}, "bottom": {"ionisation_energy": 9.05, "electron_affinity": 3.54}, "gap": 5.51}}, "change_in_the_crystal's_ionisation_energy_from_the_bare_film_as_the_faces'_mean": {"r²SCAN+rVV10": 0.63, "one-shot HSE06": 0.63, "HSE06": 0.64, "methods_agree_on_the_sign": "yes"}}, "r²SCAN+rVV10_structure": {"about": "Coordinations are Hoppe's effective ones, with their weighted bond lengths. An anion's charge is Bader's, with its hydrogens'. A face's anions are those down to 1.2 Å under its outer layer of cations.", "space_group_within_0.05_A": "P2_1", "its_cut_leaves_two_like_faces": true, "the_crystal": {"coordination": 6.8, "bond_A": 2.148, "bader_charge_e": 2.68, "anions": ["4 O on 3 cations at 2.12 Å, -1.33 e", "4 O on 4 cations at 2.19 Å, -1.35 e"]}, "layers_of_cations_from_the_top": {"coordination": [6.3, 6.8, 6.8, 6.8, 6.8, 6.3], "bond_A": [2.167, 2.149, 2.151, 2.151, 2.149, 2.168], "bader_charge_e": [2.63, 2.68, 2.68, 2.68, 2.68, 2.63]}, "spacings_between_them_A": [2.334, 2.71, 2.348, 2.71, 2.334], "their_changes_from_the_crystal's_percent": [-1.0, 0.3, -0.5, 0.3, -1.0], "each_face's_anions_and_any_foreign_ones_inside": {"top": ["1 Cl on 2 cations at 2.75 Å, -0.69 e", "1 O on 2 cations at 1.94 Å, -1.17 e", "2 O on 4 cations at 2.21 Å, -1.37 e", "1 OH on 2 cations at 2.13 Å, -0.67 e"], "bottom": ["1 Cl on 2 cations at 2.75 Å, -0.69 e", "1 O on 2 cations at 1.94 Å, -1.17 e", "2 O on 4 cations at 2.21 Å, -1.37 e", "1 OH on 2 cations at 2.13 Å, -0.68 e"]}, "cell_A": [[5.085, 0.0, 0.0], [0.0, 5.273, 0.0], [0.0, 0.0, 30.2]], "fractional_positions": {"Cl": "0.0289 0.2037 0.7690; 0.5293 0.8032 0.2310", "H": "0.2984 0.9182 0.7628; 0.7983 0.0890 0.2371", "O": "0.4106 0.8173 0.7432; 0.9035 0.6800 0.7375; 0.4778 0.2636 0.6777; 0.9770 0.2341 0.6721; 0.4863 0.7476 0.6611; 0.9891 0.7527 0.6576; 0.6039 0.1322 0.5967; 0.1057 0.3743 0.5959; 0.6073 0.6325 0.5714; 0.1087 0.8763 0.5705; 0.4884 0.2676 0.5070; 0.9888 0.2375 0.5066; 0.4888 0.7682 0.4933; 0.9884 0.7381 0.4930; 0.6087 0.1297 0.4294; 0.1075 0.3736 0.4286; 0.6060 0.6320 0.4041; 0.1039 0.8742 0.4032; 0.4892 0.2538 0.3424; 0.9864 0.2592 0.3388; 0.4771 0.7725 0.3279; 0.9779 0.7434 0.3222; 0.4033 0.3270 0.2625; 0.9107 0.1898 0.2567", "Zr": "0.2081 0.5410 0.7063; 0.7425 0.9559 0.7055; 0.7282 0.4656 0.6292; 0.2383 0.0379 0.6280; 0.2376 0.5354 0.5389; 0.7389 0.9697 0.5388; 0.2389 0.0360 0.4612; 0.7376 0.4702 0.4610; 0.7384 0.9688 0.3719; 0.2284 0.5412 0.3708; 0.2425 0.0507 0.2945; 0.7082 0.4659 0.2937"}}, "notes_on_the_results": {"doubts": ["The bare film that its change counts from is only metastable, 0.37 J/m² over one that has left the phase, in r²SCAN+rVV10."]}, "run_times": ["a crystal's r²SCAN+rVV10 relaxation in VASP, with steps from PET-MAD, 2 runs (12 atoms): 274 to 1,361 s each on 16 vCPUs (AMD EPYC).", "a search of the faces with the learned potential PET-MAD, 5 runs (36 to 40 atoms): 147 to 364 s each on 16 vCPUs (AMD EPYC, Intel Xeon).", "a film's r²SCAN+rVV10 relaxation in VASP, with steps from PET-MAD, 8 runs (36 to 40 atoms): 322 to 1,279 s each on 16 vCPUs (AMD EPYC).", "relaxations with the learned potential PET-MAD, 9 runs (36 to 40 atoms): 21 to 85 s each on 8 vCPUs (AMD EPYC, Intel Xeon).", "a film's single points in VASP, in r²SCAN+rVV10, r²SCAN, PBEsol and the LDA, with Bader's charges by critic2, 2 runs (36 to 40 atoms): 562 to 684 s each on 16 vCPUs (AMD EPYC).", "a film's one-shot HSE06 single point in VASP, after one in r²SCAN+rVV10, 2 runs (36 to 40 atoms): 342 to 432 s each on 16 vCPUs (AMD EPYC, Intel Xeon).", "a film's HSE06 single point in VASP, after one in r²SCAN+rVV10, 2 runs (36 to 40 atoms): 1,712 to 2,159 s each on 32 vCPUs (AMD EPYC).", "a crystal's single points in VASP, in r²SCAN+rVV10, r²SCAN, PBEsol and the LDA, with Bader's charges by critic2 (12 atoms): 230 s on 8 vCPUs (AMD EPYC).", "a crystal's one-shot HSE06 single point in VASP, after one in r²SCAN+rVV10, 3 runs (12 atoms): 86 to 197 s each on 8 vCPUs (AMD EPYC).", "a crystal's HSE06 single point in VASP, after one in r²SCAN+rVV10 (12 atoms): 710 s on 16 vCPUs (Intel Xeon).", "a crystal's single points in VASP, in r²SCAN+rVV10, r²SCAN, PBEsol and the LDA, with Bader's charges by critic2, 2 runs (12 atoms): 179 to 240 s each on 16 vCPUs (AMD EPYC).", "a crystal's HSE06 single point in VASP, after one in r²SCAN+rVV10, 2 runs (12 atoms): 1,148 to 1,197 s each on 32 vCPUs (AMD EPYC).", "a molecule's r²SCAN+rVV10 relaxation in VASP, and its single points in the other functionals (2 atoms): 239 s on 16 vCPUs (AMD EPYC)."]}